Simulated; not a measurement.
{"formula": "Rb2PbZnI6", "space_group": "R3", "property": "Bader charges", "method": {"name": "r²SCAN+rVV10, with Bader's analysis of the density", "program": "our DFT code", "known_error": "In our tests on over 100 crystals, our DFT code's and VASP's mean charges of an element differed by 0.01 e in the median, and by about 0.3 e at most, in perchlorates, where our DFT code's match a calculation with all the electrons."}, "notes": ["Sites are numbered by element in the order of the structure's list, and are given only where an element's atoms differ by 0.05 e or more.", "A Bader charge is not an oxidation state: in a salt it's usually smaller, and in an alloy it also counts how the atoms share the space.", "Our own script averages the atoms' charges, and gives any maximum of the density on a bond between two like atoms of a non-metal or metalloid to those atoms.", "The values leave out spin–orbit coupling.", "The remaining notes are on the crystal's structure and ground state.", "Without spin–orbit coupling, the gap in r²SCAN+rVV10 of a halide of Tl or Pb is typically about 10% too narrow.", "With spin–orbit coupling a gap in r²SCAN+rVV10 is usually too narrow, so it needn't be nearer the real one than the gap without."], "caution": "The crystal's structure or ground state is in some doubt; see the notes after the results.", "structure": {"cell": {"a": 8.474, "c": 21.823}, "sites": [["Rb", "3a", 0, 0, 0], ["Rb", "3a", 0, 0, 0.4858], ["Pb", "3a", 0, 0, 0.7272], ["Zn", "3a", 0, 0, 0.2674], ["I", "9b", -0.0123, 0.5735, 0.4614], ["I", "9b", 0.0041, 0.4204, 0.9511]], "relaxed_in": "r²SCAN+rVV10", "starting_structure": "a calculated one from the Alexandria database"}, "values": {"mean_charges_e": {"Rb": 0.85, "Pb": 0.95, "Zn": 0.82, "I": -0.58}, "charges_of_unlike_sites_e": {"I1": -0.62, "I2": -0.54}, "mean_basin_volumes_Å3": {"Rb": 31.5, "Pb": 27.9, "Zn": 17.4, "I": 55.1}}, "ground_state": {"method": "r²SCAN+rVV10", "program": "our DFT code", "energy_above_hull_meV_per_atom": 94, "magnetic_order": "none"}, "notes_on_the_results": {"notes": ["The basins leave out 3% of the cell, where the density is under 0.001 electrons per bohr³.", "The remaining notes are on the crystal's structure and ground state.", "The crystal's relaxation moved far from the starting structure."]}, "run_times": {"this_property": ["Our DFT code, r²SCAN+rVV10 single point with Bader charges (10 atoms, 98 k-points): 67 s on 4 vCPUs (Intel Xeon)."]}}